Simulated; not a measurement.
{"formula": "InAl7N8", "space_group": "Cm", "property": "point defect", "of": {"defect": "interstitial Al"}, "method": {"name": "r²SCAN supercell at one k-point, searched from several starting structures in PBEsol, corrected for its size, and set against HSE06's band edges, with the energies of the states that are stable or nearly so from a larger supercell of 128 atoms", "program": "VASP 6.6.1, with our DFT code for the band edges and the permittivity, and pydefect 0.10.1 for the correction", "known_error": "This sort of defect wasn't checked systematically, but donors' levels deeper than 0.1 eV were 0.4 eV from measured ones on average, and anion vacancies' 0.6 eV; formation energies were 0.5 eV off for Schottky and Frenkel pairs, nearly all in halides, and a like calculation of neutral oxygen vacancies was 0.8 eV off; those tests had no larger supercell."}, "notes": ["Charges from +3 to +1 were calculated, in a supercell of 64 atoms whose images lie 9.8 Å apart. There, at one mean-value k-point, away from Γ, VASP relaxed 46 defect structures with PBEsol, and then, with r²SCAN, the best at each charge that the defect held. A relaxation stops, often at its first step in the second functional, once it is predicted to gain under 4 meV more in the first or 8 meV in the second, and that gain is counted. One that runs out of steps may have up to 50 meV left. The size correction (after Kumagai and Oba) uses a static permittivity of 8.2 to 9.5 by axis.", "The remaining notes are on the crystal's structure and ground state.", "The gap in r²SCAN is typically 20 to 30% too narrow, by our tests."], "caution": "Some of these results are doubtful; see the notes after them.", "structure": {"cell": {"a": 10.17, "b": 6.314, "c": 7.463, "beta": 132.77}, "sites": [["In", "2a", 0, 0, 0], ["Al", "2a", 0.0872, 0, 0.6678], ["Al", "2a", 0.5007, 0, 0.0077], ["Al", "2a", 0.5767, 0, 0.6676], ["Al", "4b", 0.2497, 0.2528, 0.5039], ["Al", "4b", 0.3372, 0.2498, 0.1753], ["N", "2a", 0.2086, 0, 0.0022], ["N", "2a", 0.277, 0, 0.6696], ["N", "2a", 0.6919, 0, 0.0059], ["N", "2a", 0.7505, 0, 0.6437], ["N", "4b", 0.0273, 0.2674, 0.1858], ["N", "4b", 0.4389, 0.2528, 0.5055]], "relaxed_in": "r²SCAN", "starting_structure": "an ordered model of a disordered alloy, made by putting other elements into a structure from the Materials Project or the Crystallography Open Database and relaxing it with the learned potential PET-OMat"}, "values": {"host_band_gap_eV": 4.53, "stable_charges": null, "transition_levels": [{"charges": "+3/+2", "above_valence_band_eV": null, "below_conduction_band_eV": null}, {"charges": "+2/+1", "above_valence_band_eV": null, "below_conduction_band_eV": null}, {"charges": "+1/0", "above_valence_band_eV": 4.47, "below_conduction_band_eV": 0.06, "kind": "shallow donor"}], "formation_energy_with_fermi_level_at_valence_band_top_eV": {"+3": -0.38, "+2": null, "+1": 6.89, "0": 11.37}, "formation_energy_with_fermi_level_in_mid_gap_eV": 6.42, "growth_for_these_energies": {"chemical_potentials_from_elements_at_0_K_eV": {"Al": -3.06}, "in_equilibrium_with": ["the phases into which the crystal would decompose, in its place", "elemental In", "solid AlN from the Materials Project"]}, "unpaired_electrons": {"+3": 0, "+2": 1, "+1": 0}}, "ground_state": {"method": "r²SCAN", "program": "our DFT code", "energy_above_hull_meV_per_atom": 46, "magnetic_order": "none"}, "notes_on_the_results": {"notes": ["Aligned by the mean electrostatic potential, HSE06's valence-band top lies 0.64 eV below r²SCAN's, and its conduction-band bottom 0.08 eV above r²SCAN's, whose gap is 3.81 eV with the supercell's settings. Unless it is said below, a deep level stays put while those edges move, so its depth changes by that edge's shift.", "With r²SCAN, VASP also relaxed the states that are stable or nearly so in a larger supercell, of 128 atoms whose images lie 12.0 Å apart, and corrected them likewise. That changed their energies by −0.09 eV at +3, −0.01 eV at +2 with the electron trapped and +0.05 eV at +1. The results include those changes, while the structures, the relaxation that follows a capture and any other state's energy are the first cell's. Counting from the valence-band top, the first cell alone gave (+3/+2) at 3.47 eV; (+2/+1) unsettled at 3.65 eV; (+1/0) shallow, about 0.055 eV from the conduction-band bottom by a hydrogen-like model. Not all of that is settled.", "The charges' crossing (+3/+1) lies 3.64 eV above the valence-band top. The level (+1/0) is shallow: no supercell had that charge, and a hydrogen-like model with a calculated band mass of 0.3 free-electron masses binds it by roughly 0.055 eV.", "At a charge of +3, it has 5 N at 1.87 to 2.11 Å, and one Al atom has moved 0.9 Å away from it. At a charge of +1, it has 3 N at 1.83 to 2.00 Å, and one Al atom has moved 0.7 Å off its site. At a charge of +2 the defect has the localised electron. 26% of its orbital is on one Al, with 45% in all on three N nearby. The Al's 5 bonds to N, of 1.87 to 2.11 Å, change by between −0.06 and +0.48 Å. The Al moves 0.30 Å relative to those neighbours.", "By these energies the crystal can't form from N₂ at 1000 K and 1 bar (−1.03 eV for N), so, of the growths that its competing phases allow, the one that needs the least of that gas is taken, whether or not it is the best. These energies put the crystal 46 meV per atom above its competing phases of other formulas, so it is taken as level with them, which narrows the chemical potentials' range or fixes them. From its element at 0 K, whatever else that would form, it costs 3.06 eV less.", "The following capture's numbers are only for information, and aren't settled, since the energy of one of its two charges isn't. At a charge of +2 the defect can capture a hole from the valence-band top, which frees 3.56 eV. The atoms then move, by 3.4 amu^½ Å in mass-weighted distance, and give 1.99 eV to phonons, so the emission peaks at 1.57 eV. Of that relaxation, 0.34 eV is the correction for the cell's size, mostly for the ions' polarisation beyond it. The motion and its forces are only those within the cell. By the forces that set off that motion, the phonons' mean energy is 56 meV, and so the Huang–Rhys factor is 35. That makes the band 0.79 eV wide at half its height in the cold, and 0.88 eV at 300 K. The two states' parabolas cross 0.31 eV up, which is the classical barrier to capture without light. Any error in HSE06's gap passes into these energies.", "No run was made at a charge of 0, so a deeper state there isn't ruled out. No run was made at a negative charge, since the search stops where PBEsol shows no level of the defect's own for more electrons, so such a state isn't ruled out.", "At a charge of +2 the electron is loosely trapped. In our tests such ones came out up to 1.1 eV deeper than in HSE06, so that charge's energy and levels aren't settled.", "These numbers aren't settled, and are only for information. The charges that came out stable are +3, +2, +1 and 0. With the Fermi level at the valence-band top, the formation energy came out at 3.18 eV at a charge of +2. A localised carrier's energy is from an orbital of the distorted cell without it, and moves with its band edge from r²SCAN to HSE06. Counted from the valence-band top, the runs put the level (+3/+2) at 3.56 eV and the level (+2/+1) at 3.71 eV.", "With the Fermi level less than 0.12 eV above the valence-band top its energy is below zero, so it would form until it had pushed the Fermi level back.", "The size correction reaches 2.9 eV in the first supercell, so the energy at a charge of +3 is less sure. Only its likeliest places were calculated, so a lower one may have been missed. Only the nearest neighbours are listed, so longer bonds may be left out. HSE06 often makes so wide a gap too narrow, by a few tenths of an eV or, in the widest, by over 2 eV, so levels may lie further from one edge or both than is given, and one just inside the true gap may be missed. The edges' error also passes into the formation energies of charged states, and of those with a shallow or localised carrier."]}, "run_times": {"this_property": ["Our DFT code, r²SCAN single point (16 atoms, 63 k-points): 10 s on 4 vCPUs (AMD EPYC).", "Our DFT code, HSE06 single point (16 atoms, 32 k-points): 27 s on 16 vCPUs (AMD EPYC).", "Our DFT code, r²SCAN single point with band energies (16 atoms, 108 k-points, bands at 4 k-points): 10 s on 4 vCPUs (AMD EPYC).", "Our DFT code, r²SCAN DFPT Γ-point phonons, permittivity and Born charges with their ground state (16 atoms, 63 k-points, 63-point k-mesh for the density and further k-points of its own for the field's response): 34 s on 16 vCPUs (Intel Xeon).", "pydefect, finite-size charge corrections, 59 runs: 2 to 5 s each on 4 vCPUs, summing to 2.3 min.", "Its runs, timed or not, include those on the perfect crystal, and any on an element, but not those behind its hull of competing phases."]}}